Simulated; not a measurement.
{"material": "amorphous Nb₀.₅Ti₀.₅O₁.₃₇N₀.₅₉ on GaN", "family": "amorphous insulators on GaN and silicon carbide", "design": {"channel": "GaN", "host": "Ti", "guest": "Nb", "share": 0.5, "nitrogen": 0.3}, "what": "one periodic stack of amorphous Nb₀.₅Ti₀.₅O₁.₃₇N₀.₅₉ and GaN(0001), with two interfaces", "formula": "Ga120Nb19Ti19H18N145O57", "method": "Quenched from the melt with the learned potential PET-MAD, and partly relaxed in r²SCAN with the channel's inner planes held. The barriers use this stack's line-up, HSE06 edges for the channel, and dielectric-dependent PBE0 edges for the vibrating glass. The channel is two mirrored halves, whose backs are capped with hydrogen and face each other across a gap.", "check_against_measurements": {"summary": "Barriers for holes were compared with 18 photoemission values from three groups, mostly of simple oxides on GaN. A change of insulator within one group's values was 0.63 eV off, against 1.03 eV for predicting no change, but among the metal oxides alone it was hardly better than predicting no change. Barriers for electrons failed the same check (1.6 eV off, no better than no change), and oxynitrides, the interface's own dipole and the other properties are unchecked.", "properties": {"barrier for holes": {"bar": "missed, with an error in a change of 0.63 eV, where 0.5 was allowed and predicting no change gives 1.03", "least_change_taken_as_resolved": "0.65 eV"}}, "failed": {"barrier for electrons": "an error in a change of 1.63 eV, against a bar of 0.50 and 1.60 for predicting no change"}}, "known_limit": "Against 12 measured cases on GaN and SiC, ten of this method's conduction edges were within about 0.8 eV, as often high as low. MgO's was about 3 eV too low, and that of an oxide of Al and Ti 1.5 eV too high. So a change in the barrier for electrons between insulators was no better than predicting none.", "caveats": ["By our own rule, a cell is partly crystallised if its cations' strongest Bragg peak is over half a perfect crystal's. Glassy ones have 0.15 to 0.4 of it, and some lie between.", "The hybrid's gaps of these glasses can miss those of real films by about 2 eV either way. Silica's is 9.9 eV against a measured 8.9 (Afanas'ev and Stesmans, 2000), and MgO's barriers on GaN are 2.3 eV for holes and 0.1 for electrons, against a measured 1.2 and 2.8 (Supardan and colleagues, 2019)."], "against_photoemission": "This very pair wasn't compared. In the check's TiO₂ on GaN, the insulator's conduction edge over the channel's valence edge is 0.53 eV above one group's measured value, and the barrier for holes is 0.34 eV above one group's measured value. Nitrogen moves the valence edge, and this design may miss by another amount.", "quench_ps": 13.8, "partly_crystallised": false, "strongest_bragg_peak_of_the_cations": 0.207, "barriers_ev": {"electrons": 0.127, "holes": -0.225}, "r2scan_gap_at_one_k_point_ev": 1.674, "largest_force_left_ev_angstrom": 0.089, "structure_from_learned_potential": {"lattice_angstrom": [[9.567, 5.524, 0.0], [-9.567, 5.524, 0.0], [0.0, 0.0, 46.386]], "sites_fractional": [["Ga", 0.9977, 0.5006, 0.6048], ["Ga", 0.1637, 0.8364, 0.6049], ["Ga", 0.998, 0.0007, 0.6028], ["Ga", 0.1667, 0.3326, 0.6067], ["Ga", 0.332, 0.668, 0.6037], ["Ga", 0.3321, 0.1671, 0.6036], ["Ga", 0.4992, 0.5019, 0.6048], ["Ga", 0.6645, 0.8337, 0.6029], ["Ga", 0.4974, 0.9971, 0.6056], ["Ga", 0.6669, 0.3365, 0.6035], ["Ga", 0.8323, 0.6688, 0.6042], ["Ga", 0.8351, 0.1699, 0.604], ["N", 0.1651, 0.669, 0.5918], ["N", 0.3332, 0.0001, 0.5914], ["N", 0.1656, 0.1684, 0.5902], ["N", 0.3308, 0.4994, 0.5913], ["N", 0.4974, 0.8327, 0.59], ["N", 0.4987, 0.3349, 0.5911], ["N", 0.6649, 0.6668, 0.5904], ["N", 0.8311, 0.0015, 0.5899], ["N", 0.6645, 0.1662, 0.592], ["N", 0.8337, 0.5028, 0.59], ["N", 0.9981, 0.8345, 0.5899], ["N", 0.0027, 0.3357, 0.5909], ["Ga", 0.1662, 0.6669, 0.5492], ["Ga", 0.3333, 0.9997, 0.5491], ["Ga", 0.1665, 0.1675, 0.5486], ["Ga", 0.3327, 0.4994, 0.5492], ["Ga", 0.4996, 0.8333, 0.5484], ["Ga", 0.4998, 0.3338, 0.5488], ["Ga", 0.6666, 0.6664, 0.5486], ["Ga", 0.8332, 0.0003, 0.5483], ["Ga", 0.6662, 0.1662, 0.5492], ["Ga", 0.8339, 0.5007, 0.5486], ["Ga", 0.9997, 0.8333, 0.5484], ["Ga", 0.0011, 0.3337, 0.5491], ["N", 0.0, 0.5, 0.5351], ["N", 0.1667, 0.8333, 0.5351], ["N", 0.0, 0.0, 0.5351], ["N", 0.1667, 0.3333, 0.5351], ["N", 0.3333, 0.6667, 0.5351], ["N", 0.3333, 0.1667, 0.5351], ["N", 0.5, 0.5, 0.5351], ["N", 0.6667, 0.8333, 0.5351], ["N", 0.5, 0.0, 0.5351], ["N", 0.6667, 0.3333, 0.5351], ["N", 0.8333, 0.6667, 0.5351], ["N", 0.8333, 0.1667, 0.5351], ["Ga", 0.0, 0.5, 0.4929], ["Ga", 0.1667, 0.8333, 0.4929], ["Ga", 0.0, 0.0, 0.4929], ["Ga", 0.1667, 0.3333, 0.4929], ["Ga", 0.3333, 0.6667, 0.4929], ["Ga", 0.3333, 0.1667, 0.4929], ["Ga", 0.5, 0.5, 0.4929], ["Ga", 0.6667, 0.8333, 0.4929], ["Ga", 0.5, 0.0, 0.4929], ["Ga", 0.6667, 0.3333, 0.4929], ["Ga", 0.8333, 0.6667, 0.4929], ["Ga", 0.8333, 0.1667, 0.4929], ["N", 0.1667, 0.6667, 0.4791], ["N", 0.3333, 1.0, 0.4791], ["N", 0.1667, 0.1667, 0.4791], ["N", 0.3333, 0.5, 0.4791], ["N", 0.5, 0.8333, 0.4791], ["N", 0.5, 0.3333, 0.4791], ["N", 0.6667, 0.6667, 0.4791], ["N", 0.8333, 1.0, 0.4791], ["N", 0.6667, 0.1667, 0.4791], ["N", 0.8333, 0.5, 0.4791], ["N", 0.0, 0.8333, 0.4791], ["N", 1.0, 0.3333, 0.4791], ["Ga", 0.1667, 0.6667, 0.4369], ["Ga", 0.3333, 1.0, 0.4369], ["Ga", 0.1667, 0.1667, 0.4369], ["Ga", 0.3333, 0.5, 0.4369], ["Ga", 0.5, 0.8333, 0.4369], ["Ga", 0.5, 0.3333, 0.4369], ["Ga", 0.6667, 0.6667, 0.4369], ["Ga", 0.8333, 1.0, 0.4369], ["Ga", 0.6667, 0.1667, 0.4369], ["Ga", 0.8333, 0.5, 0.4369], ["Ga", 0.0, 0.8333, 0.4369], ["Ga", 1.0, 0.3333, 0.4369], ["N", 0.0, 0.5, 0.4231], ["N", 0.1667, 0.8333, 0.4231], ["N", 0.0, 0.0, 0.4231], ["N", 0.1667, 0.3333, 0.4231], ["N", 0.3333, 0.6667, 0.4231], ["N", 0.3333, 0.1667, 0.4231], ["N", 0.5, 0.5, 0.4231], ["N", 0.6667, 0.8333, 0.4231], ["N", 0.5, 0.0, 0.4231], ["N", 0.6667, 0.3333, 0.4231], ["N", 0.8333, 0.6667, 0.4231], ["N", 0.8333, 0.1667, 0.4231], ["Ga", 0.0, 0.5, 0.3809], ["Ga", 0.1667, 0.8333, 0.3809], ["Ga", 0.0, 0.0, 0.3809], ["Ga", 0.1667, 0.3333, 0.3809], ["Ga", 0.3333, 0.6667, 0.3809], ["Ga", 0.3333, 0.1667, 0.3809], ["Ga", 0.5, 0.5, 0.3809], ["Ga", 0.6667, 0.8333, 0.3809], ["Ga", 0.5, 0.0, 0.3809], ["Ga", 0.6667, 0.3333, 0.3809], ["Ga", 0.8333, 0.6667, 0.3809], ["Ga", 0.8333, 0.1667, 0.3809], ["N", 0.1667, 0.6667, 0.3671], ["N", 0.3333, 1.0, 0.3671], ["N", 0.1667, 0.1667, 0.3671], ["N", 0.3333, 0.5, 0.3671], ["N", 0.5, 0.8333, 0.3671], ["N", 0.5, 0.3333, 0.3671], ["N", 0.6667, 0.6667, 0.3671], ["N", 0.8333, 1.0, 0.3671], ["N", 0.6667, 0.1667, 0.3671], ["N", 0.8333, 0.5, 0.3671], ["N", 0.0, 0.8333, 0.3671], ["N", 1.0, 0.3333, 0.3671], ["H", 0.3333, 1.0, 0.3451], ["H", 0.1667, 0.1667, 0.3451], ["H", 0.3333, 0.5, 0.3451], ["H", 0.5, 0.8333, 0.3451], ["H", 0.6667, 0.6667, 0.3451], ["H", 0.6667, 0.1667, 0.3451], ["H", 0.8333, 0.5, 0.3451], ["H", 0.0, 0.8333, 0.3451], ["H", 1.0, 0.3333, 0.3451], ["Ga", 0.9991, 0.5009, 0.9998], ["Ga", 0.1667, 0.8351, 0.9989], ["Ga", 0.9994, 0.9995, 0.9978], ["Ga", 0.1641, 0.3336, 0.9998], ["Ga", 0.3307, 0.6656, 0.0011], ["Ga", 0.3346, 0.1662, 0.0017], ["Ga", 0.4984, 0.5031, 0.0019], ["Ga", 0.6687, 0.8369, 0.0018], ["Ga", 0.4946, 0.9936, 0.9998], ["Ga", 0.6642, 0.3333, 0.0068], ["Ga", 0.8302, 0.6696, 0.996], ["Ga", 0.8337, 0.1672, 0.0001], ["N", 0.1628, 0.6686, 0.0142], ["N", 0.3317, 0.9983, 0.0145], ["N", 0.1657, 0.1663, 0.0125], ["N", 0.3308, 0.498, 0.0145], ["N", 0.4999, 0.8309, 0.0147], ["N", 0.4996, 0.337, 0.0149], ["N", 0.6684, 0.668, 0.014], ["N", 0.8365, 0.0028, 0.0143], ["N", 0.6632, 0.1644, 0.0129], ["N", 0.8313, 0.5034, 0.0123], ["N", 0.997, 0.8319, 0.0124], ["N", 0.9968, 0.3335, 0.0141], ["Ga", 0.1663, 0.6677, 0.056], ["Ga", 0.3326, 0.9987, 0.0562], ["Ga", 0.1656, 0.1662, 0.0555], ["Ga", 0.3326, 0.4998, 0.0563], ["Ga", 0.5, 0.8326, 0.0564], ["Ga", 0.4987, 0.3339, 0.0573], ["Ga", 0.6681, 0.6673, 0.0559], ["Ga", 0.8346, 0.0003, 0.0561], ["Ga", 0.6662, 0.1644, 0.0564], ["Ga", 0.8354, 0.5032, 0.056], ["Ga", 0.9996, 0.8332, 0.0549], ["Ga", 0.9998, 0.3334, 0.056], ["N", 0.0, 0.5, 0.0698], ["N", 0.1667, 0.8333, 0.0698], ["N", 0.0, 0.0, 0.0698], ["N", 0.1667, 0.3333, 0.0698], ["N", 0.3333, 0.6667, 0.0698], ["N", 0.3333, 0.1667, 0.0698], ["N", 0.5, 0.5, 0.0698], ["N", 0.6667, 0.8333, 0.0698], ["N", 0.5, 0.0, 0.0698], ["N", 0.6667, 0.3333, 0.0698], ["N", 0.8333, 0.6667, 0.0698], ["N", 0.8333, 0.1667, 0.0698], ["Ga", 0.0, 0.5, 0.112], ["Ga", 0.1667, 0.8333, 0.112], ["Ga", 0.0, 0.0, 0.112], ["Ga", 0.1667, 0.3333, 0.112], ["Ga", 0.3333, 0.6667, 0.112], ["Ga", 0.3333, 0.1667, 0.112], ["Ga", 0.5, 0.5, 0.112], ["Ga", 0.6667, 0.8333, 0.112], ["Ga", 0.5, 0.0, 0.112], ["Ga", 0.6667, 0.3333, 0.112], ["Ga", 0.8333, 0.6667, 0.112], ["Ga", 0.8333, 0.1667, 0.112], ["N", 0.1667, 0.6667, 0.1258], ["N", 0.3333, 1.0, 0.1258], ["N", 0.1667, 0.1667, 0.1258], ["N", 0.3333, 0.5, 0.1258], ["N", 0.5, 0.8333, 0.1258], ["N", 0.5, 0.3333, 0.1258], ["N", 0.6667, 0.6667, 0.1258], ["N", 0.8333, 1.0, 0.1258], ["N", 0.6667, 0.1667, 0.1258], ["N", 0.8333, 0.5, 0.1258], ["N", 0.0, 0.8333, 0.1258], ["N", 1.0, 0.3333, 0.1258], ["Ga", 0.1667, 0.6667, 0.168], ["Ga", 0.3333, 1.0, 0.168], ["Ga", 0.1667, 0.1667, 0.168], ["Ga", 0.3333, 0.5, 0.168], ["Ga", 0.5, 0.8333, 0.168], ["Ga", 0.5, 0.3333, 0.168], ["Ga", 0.6667, 0.6667, 0.168], ["Ga", 0.8333, 1.0, 0.168], ["Ga", 0.6667, 0.1667, 0.168], ["Ga", 0.8333, 0.5, 0.168], ["Ga", 0.0, 0.8333, 0.168], ["Ga", 1.0, 0.3333, 0.168], ["N", 0.0, 0.5, 0.1818], ["N", 0.1667, 0.8333, 0.1818], ["N", 0.0, 0.0, 0.1818], ["N", 0.1667, 0.3333, 0.1818], ["N", 0.3333, 0.6667, 0.1818], ["N", 0.3333, 0.1667, 0.1818], ["N", 0.5, 0.5, 0.1818], ["N", 0.6667, 0.8333, 0.1818], ["N", 0.5, 0.0, 0.1818], ["N", 0.6667, 0.3333, 0.1818], ["N", 0.8333, 0.6667, 0.1818], ["N", 0.8333, 0.1667, 0.1818], ["Ga", 0.0, 0.5, 0.224], ["Ga", 0.1667, 0.8333, 0.224], ["Ga", 0.0, 0.0, 0.224], ["Ga", 0.1667, 0.3333, 0.224], ["Ga", 0.3333, 0.6667, 0.224], ["Ga", 0.3333, 0.1667, 0.224], ["Ga", 0.5, 0.5, 0.224], ["Ga", 0.6667, 0.8333, 0.224], ["Ga", 0.5, 0.0, 0.224], ["Ga", 0.6667, 0.3333, 0.224], ["Ga", 0.8333, 0.6667, 0.224], ["Ga", 0.8333, 0.1667, 0.224], ["N", 0.1667, 0.6667, 0.2378], ["N", 0.3333, 1.0, 0.2378], ["N", 0.1667, 0.1667, 0.2378], ["N", 0.3333, 0.5, 0.2378], ["N", 0.5, 0.8333, 0.2378], ["N", 0.5, 0.3333, 0.2378], ["N", 0.6667, 0.6667, 0.2378], ["N", 0.8333, 1.0, 0.2378], ["N", 0.6667, 0.1667, 0.2378], ["N", 0.8333, 0.5, 0.2378], ["N", 0.0, 0.8333, 0.2378], ["N", 1.0, 0.3333, 0.2378], ["H", 0.3333, 1.0, 0.2598], ["H", 0.1667, 0.1667, 0.2598], ["H", 0.3333, 0.5, 0.2598], ["H", 0.5, 0.8333, 0.2598], ["H", 0.6667, 0.6667, 0.2598], ["H", 0.6667, 0.1667, 0.2598], ["H", 0.8333, 0.5, 0.2598], ["H", 0.0, 0.8333, 0.2598], ["H", 1.0, 0.3333, 0.2598], ["N", 0.9959, 0.0102, 0.6442], ["O", 0.1293, 0.8387, 0.6439], ["O", 0.22, 0.6677, 0.9109], ["N", 0.7503, 0.9006, 0.9047], ["O", 0.6949, 0.8456, 0.9617], ["O", 0.7147, 0.7461, 0.7926], ["Nb", 0.8322, 0.9986, 0.666], ["N", 0.6154, 0.4912, 0.839], ["N", 0.4759, 0.2261, 0.9035], ["N", 0.988, 0.9852, 0.9555], ["Nb", 0.8121, 0.3745, 0.8839], ["N", 0.2088, 0.1469, 0.9133], ["Ti", 0.7733, 0.0614, 0.7272], ["O", 0.3582, 0.5219, 0.8153], ["N", 0.5614, 0.4935, 0.7619], ["Nb", 0.013, 0.6288, 0.8155], ["Nb", 0.054, 0.3198, 0.7672], ["O", 0.6836, 0.3678, 0.6426], ["Nb", 0.762, 0.0444, 0.8766], ["Ti", 0.9616, 0.3245, 0.8272], ["Ti", 0.5118, 0.102, 0.881], ["O", 0.8256, 0.5275, 0.7424], ["O", 0.8689, 0.1435, 0.8455], ["N", 0.8282, 0.6736, 0.6453], ["O", 0.0537, 0.852, 0.9009], ["N", 0.663, 0.8456, 0.6441], ["N", 0.8429, 0.3598, 0.6937], ["N", 0.068, 0.2503, 0.8022], ["O", 0.1292, 0.0324, 0.6941], ["Nb", 0.9904, 0.8161, 0.6696], ["O", 0.0334, 0.4613, 0.7971], ["O", 0.3777, 0.9586, 0.9106], ["O", 0.484, 0.9575, 0.6445], ["N", 0.1551, 0.6923, 0.8522], ["O", 0.5543, 0.2349, 0.7948], ["O", 0.5577, 0.9335, 0.8659], ["Ti", 0.1705, 0.554, 0.8785], ["Nb", 0.7489, 0.6778, 0.8314], ["Nb", 0.55, 0.7298, 0.8844], ["O", 0.3481, 0.9862, 0.8551], ["O", 0.0783, 0.1887, 0.7442], ["O", 0.8234, 0.8349, 0.6864], ["Nb", 0.4664, 0.2981, 0.7638], ["O", 0.4684, 0.9496, 0.9619], ["Ti", 0.5452, 0.3919, 0.8755], ["N", 0.9129, 0.7049, 0.8512], ["O", 0.1698, 0.4809, 0.6898], ["O", 0.4993, 0.5257, 0.6448], ["Ti", 0.6941, 0.3683, 0.823], ["Ti", 0.1083, 0.8601, 0.7777], ["O", 0.4898, 0.717, 0.7649], ["Nb", 0.1597, 0.2437, 0.8893], ["O", 0.783, 0.2649, 0.8053], ["Ti", 0.7831, 0.6344, 0.7666], ["O", 0.1016, 0.6945, 0.7779], ["O", 0.9914, 0.4889, 0.9602], ["Nb", 0.6473, 0.6738, 0.9398], ["Nb", 0.2457, 0.3135, 0.826], ["O", 0.66, 0.968, 0.6919], ["N", 0.6075, 0.2669, 0.8566], ["Nb", 0.4083, 0.5325, 0.777], ["Ti", 0.7857, 0.3571, 0.7323], ["O", 0.5187, 0.5333, 0.9619], ["Nb", 0.3396, 0.0986, 0.9285], ["Ti", 0.3785, 0.8095, 0.9359], ["Ti", 0.6494, 0.6515, 0.6694], ["O", 0.6925, 0.7935, 0.8514], ["Ti", 0.0072, 0.8318, 0.9385], ["N", 0.8864, 0.4394, 0.8449], ["O", 0.8221, 0.1393, 0.9607], ["O", 0.9397, 0.8028, 0.7598], ["O", 0.491, 0.6626, 0.687], ["N", 0.818, 0.567, 0.8007], ["O", 0.3547, 0.2612, 0.7281], ["O", 0.6053, 0.2443, 0.7432], ["N", 0.5022, 0.7534, 0.9213], ["O", 0.9726, 0.6704, 0.6905], ["O", 0.8587, 0.172, 0.6439], ["Nb", 0.3632, 0.8288, 0.8442], ["O", 0.3726, 0.6645, 0.8648], ["O", 0.2411, 0.4643, 0.7564], ["O", 0.96, 0.1535, 0.9026], ["O", 0.2154, 0.4317, 0.9047], ["O", 0.6119, 0.0022, 0.7482], ["O", 0.1625, 0.858, 0.9584], ["O", 0.9225, 0.143, 0.695], ["O", 0.2324, 0.0241, 0.7572], ["O", 0.3904, 0.1838, 0.9642], ["O", 0.1266, 0.3966, 0.8514], ["O", 0.3411, 0.6689, 0.6447], ["Ti", 0.0917, 0.8317, 0.8604], ["O", 0.9936, 0.4503, 0.9], ["Nb", 0.9928, 0.354, 0.6704], ["Ti", 0.6604, 0.1459, 0.7785], ["N", 0.1767, 0.3319, 0.6491], ["O", 0.1522, 0.3525, 0.9608], ["O", 0.8, 0.9414, 0.747], ["O", 0.6659, 0.0012, 0.7992], ["N", 0.7146, 0.169, 0.8946], ["Ti", 0.3233, 0.526, 0.667], ["Nb", 0.8101, 0.4912, 0.6688], ["Nb", 0.8585, 0.0259, 0.9372], ["O", 0.3101, 0.1617, 0.643], ["O", 0.5898, 0.5906, 0.8992], ["O", 0.1382, 0.1553, 0.8515], ["N", 0.0936, 0.8503, 0.8174], ["N", 0.2913, 0.6497, 0.9618], ["N", 0.8211, 0.6855, 0.9531], ["Nb", 0.1465, 0.4989, 0.9411], ["O", 0.3622, 0.3574, 0.8657], ["N", 0.3347, 0.2948, 0.7921], ["Ti", 0.5199, 0.8449, 0.6658], ["O", 0.3805, 0.8308, 0.8073], ["Ti", 0.6583, 0.8724, 0.775], ["Ti", 0.1828, 0.1129, 0.7312], ["Ti", 0.1679, 0.154, 0.6608], ["N", 0.8517, 0.2438, 0.7513], ["N", 0.9759, 0.4749, 0.6454], ["O", 0.727, 0.4663, 0.8973], ["O", 0.6739, 0.5264, 0.6895]]}, "structure_after_r2scan": {"lattice_angstrom": [[9.567, 5.524, 0.0], [-9.567, 5.524, 0.0], [0.0, 0.0, 46.386]], "sites_fractional": [["Ga", 1.0, 0.4999, 0.6052], ["Ga", 0.1652, 0.8349, 0.605], ["Ga", 0.0007, 0.9997, 0.6032], ["Ga", 0.1686, 0.3312, 0.6071], ["Ga", 0.3343, 0.6677, 0.604], ["Ga", 0.3342, 0.1662, 0.6037], ["Ga", 0.5012, 0.5015, 0.6055], ["Ga", 0.6667, 0.8332, 0.6032], ["Ga", 0.4993, 0.9962, 0.6062], ["Ga", 0.6691, 0.3358, 0.6046], ["Ga", 0.8341, 0.667, 0.6049], ["Ga", 0.837, 0.1688, 0.6042], ["N", 0.1672, 0.6681, 0.5918], ["N", 0.335, 0.999, 0.5916], ["N", 0.1679, 0.1675, 0.5903], ["N", 0.3328, 0.499, 0.5916], ["N", 0.4996, 0.8325, 0.5902], ["N", 0.5013, 0.3347, 0.5916], ["N", 0.667, 0.666, 0.5907], ["N", 0.8338, 0.0011, 0.5901], ["N", 0.6665, 0.1658, 0.5924], ["N", 0.8353, 0.5011, 0.5904], ["N", 0.9995, 0.8331, 0.5901], ["N", 0.0043, 0.3348, 0.5912], ["Ga", 0.1665, 0.6668, 0.5493], ["Ga", 0.3336, 0.9995, 0.5492], ["Ga", 0.1667, 0.1675, 0.5487], ["Ga", 0.3329, 0.4992, 0.5494], ["Ga", 0.4999, 0.8334, 0.5486], ["Ga", 0.5004, 0.334, 0.5492], ["Ga", 0.6668, 0.6663, 0.5489], ["Ga", 0.8335, 0.0003, 0.5485], ["Ga", 0.6664, 0.1663, 0.5495], ["Ga", 0.834, 0.5006, 0.5489], ["Ga", 0.9997, 0.833, 0.5486], ["Ga", 0.0014, 0.3338, 0.5492], ["N", 0.0, 0.5, 0.5351], ["N", 0.1667, 0.8333, 0.5351], ["N", 0.0, 0.0, 0.5351], ["N", 0.1667, 0.3333, 0.5351], ["N", 0.3333, 0.6667, 0.5351], ["N", 0.3333, 0.1667, 0.5351], ["N", 0.5, 0.5, 0.5351], ["N", 0.6667, 0.8333, 0.5351], ["N", 0.5, 0.0, 0.5351], ["N", 0.6667, 0.3333, 0.5351], ["N", 0.8333, 0.6667, 0.5351], ["N", 0.8333, 0.1667, 0.5351], ["Ga", 0.0, 0.5, 0.4929], ["Ga", 0.1667, 0.8333, 0.4929], ["Ga", 0.0, 0.0, 0.4929], ["Ga", 0.1667, 0.3333, 0.4929], ["Ga", 0.3333, 0.6667, 0.4929], ["Ga", 0.3333, 0.1667, 0.4929], ["Ga", 0.5, 0.5, 0.4929], ["Ga", 0.6667, 0.8333, 0.4929], ["Ga", 0.5, 0.0, 0.4929], ["Ga", 0.6667, 0.3333, 0.4929], ["Ga", 0.8333, 0.6667, 0.4929], ["Ga", 0.8333, 0.1667, 0.4929], ["N", 0.1667, 0.6667, 0.4791], ["N", 0.3333, 1.0, 0.4791], ["N", 0.1667, 0.1667, 0.4791], ["N", 0.3333, 0.5, 0.4791], ["N", 0.5, 0.8333, 0.4791], ["N", 0.5, 0.3333, 0.4791], ["N", 0.6667, 0.6667, 0.4791], ["N", 0.8333, 1.0, 0.4791], ["N", 0.6667, 0.1667, 0.4791], ["N", 0.8333, 0.5, 0.4791], ["N", 0.0, 0.8333, 0.4791], ["N", 1.0, 0.3333, 0.4791], ["Ga", 0.1667, 0.6667, 0.4369], ["Ga", 0.3333, 1.0, 0.4369], ["Ga", 0.1667, 0.1667, 0.4369], ["Ga", 0.3333, 0.5, 0.4369], ["Ga", 0.5, 0.8333, 0.4369], ["Ga", 0.5, 0.3333, 0.4369], ["Ga", 0.6667, 0.6667, 0.4369], ["Ga", 0.8333, 1.0, 0.4369], ["Ga", 0.6667, 0.1667, 0.4369], ["Ga", 0.8333, 0.5, 0.4369], ["Ga", 0.0, 0.8333, 0.4369], ["Ga", 1.0, 0.3333, 0.4369], ["N", 0.0, 0.5, 0.4231], ["N", 0.1667, 0.8333, 0.4231], ["N", 0.0, 0.0, 0.4231], ["N", 0.1667, 0.3333, 0.4231], ["N", 0.3333, 0.6667, 0.4231], ["N", 0.3333, 0.1667, 0.4231], ["N", 0.5, 0.5, 0.4231], ["N", 0.6667, 0.8333, 0.4231], ["N", 0.5, 0.0, 0.4231], ["N", 0.6667, 0.3333, 0.4231], ["N", 0.8333, 0.6667, 0.4231], ["N", 0.8333, 0.1667, 0.4231], ["Ga", 0.0, 0.5, 0.3809], ["Ga", 0.1667, 0.8333, 0.3809], ["Ga", 0.0, 0.0, 0.3809], ["Ga", 0.1667, 0.3333, 0.3809], ["Ga", 0.3333, 0.6667, 0.3809], ["Ga", 0.3333, 0.1667, 0.3809], ["Ga", 0.5, 0.5, 0.3809], ["Ga", 0.6667, 0.8333, 0.3809], ["Ga", 0.5, 0.0, 0.3809], ["Ga", 0.6667, 0.3333, 0.3809], ["Ga", 0.8333, 0.6667, 0.3809], ["Ga", 0.8333, 0.1667, 0.3809], ["N", 0.1667, 0.6667, 0.3671], ["N", 0.3333, 1.0, 0.3671], ["N", 0.1667, 0.1667, 0.3671], ["N", 0.3333, 0.5, 0.3671], ["N", 0.5, 0.8333, 0.3671], ["N", 0.5, 0.3333, 0.3671], ["N", 0.6667, 0.6667, 0.3671], ["N", 0.8333, 1.0, 0.3671], ["N", 0.6667, 0.1667, 0.3671], ["N", 0.8333, 0.5, 0.3671], ["N", 0.0, 0.8333, 0.3671], ["N", 1.0, 0.3333, 0.3671], ["H", 0.3333, 1.0, 0.3451], ["H", 0.1667, 0.1667, 0.3451], ["H", 0.3333, 0.5, 0.3451], ["H", 0.5, 0.8333, 0.3451], ["H", 0.6667, 0.6667, 0.3451], ["H", 0.6667, 0.1667, 0.3451], ["H", 0.8333, 0.5, 0.3451], ["H", 0.0, 0.8333, 0.3451], ["H", 1.0, 0.3333, 0.3451], ["Ga", 0.9994, 0.4979, 0.9996], ["Ga", 0.1669, 0.8352, 0.9993], ["Ga", 0.0007, 0.0001, 0.9986], ["Ga", 0.1662, 0.3323, 0.0009], ["Ga", 0.3298, 0.6637, 0.0009], ["Ga", 0.3398, 0.1673, 0.001], ["Ga", 0.5014, 0.5052, 0.0018], ["Ga", 0.67, 0.8363, 0.0015], ["Ga", 0.4917, 0.9926, 0.9975], ["Ga", 0.6606, 0.3304, 0.0046], ["Ga", 0.8344, 0.6709, 0.9964], ["Ga", 0.834, 0.1667, 0.0001], ["N", 0.1622, 0.6673, 0.014], ["N", 0.332, 0.9971, 0.0146], ["N", 0.1697, 0.1654, 0.0128], ["N", 0.333, 0.4985, 0.0148], ["N", 0.4999, 0.8319, 0.0136], ["N", 0.5006, 0.339, 0.0154], ["N", 0.6715, 0.6697, 0.0143], ["N", 0.8368, 0.0028, 0.0146], ["N", 0.6617, 0.1627, 0.0123], ["N", 0.8306, 0.5005, 0.0118], ["N", 0.9989, 0.8327, 0.0131], ["N", 0.9979, 0.3319, 0.0146], ["Ga", 0.166, 0.6674, 0.0557], ["Ga", 0.3329, 0.9987, 0.0559], ["Ga", 0.1666, 0.166, 0.0554], ["Ga", 0.3332, 0.4999, 0.0563], ["Ga", 0.5, 0.8333, 0.0556], ["Ga", 0.4991, 0.3342, 0.0571], ["Ga", 0.6684, 0.6676, 0.0559], ["Ga", 0.8344, 0.0003, 0.0561], ["Ga", 0.6656, 0.1643, 0.0557], ["Ga", 0.8344, 0.5022, 0.0554], ["Ga", 0.9998, 0.8332, 0.0551], ["Ga", 0.9997, 0.3332, 0.056], ["N", 0.0, 0.5, 0.0698], ["N", 0.1667, 0.8333, 0.0698], ["N", 0.0, 0.0, 0.0698], ["N", 0.1667, 0.3333, 0.0698], ["N", 0.3333, 0.6667, 0.0698], ["N", 0.3333, 0.1667, 0.0698], ["N", 0.5, 0.5, 0.0698], ["N", 0.6667, 0.8333, 0.0698], ["N", 0.5, 0.0, 0.0698], ["N", 0.6667, 0.3333, 0.0698], ["N", 0.8333, 0.6667, 0.0698], ["N", 0.8333, 0.1667, 0.0698], ["Ga", 0.0, 0.5, 0.112], ["Ga", 0.1667, 0.8333, 0.112], ["Ga", 0.0, 0.0, 0.112], ["Ga", 0.1667, 0.3333, 0.112], ["Ga", 0.3333, 0.6667, 0.112], ["Ga", 0.3333, 0.1667, 0.112], ["Ga", 0.5, 0.5, 0.112], ["Ga", 0.6667, 0.8333, 0.112], ["Ga", 0.5, 0.0, 0.112], ["Ga", 0.6667, 0.3333, 0.112], ["Ga", 0.8333, 0.6667, 0.112], ["Ga", 0.8333, 0.1667, 0.112], ["N", 0.1667, 0.6667, 0.1258], ["N", 0.3333, 1.0, 0.1258], ["N", 0.1667, 0.1667, 0.1258], ["N", 0.3333, 0.5, 0.1258], ["N", 0.5, 0.8333, 0.1258], ["N", 0.5, 0.3333, 0.1258], ["N", 0.6667, 0.6667, 0.1258], ["N", 0.8333, 1.0, 0.1258], ["N", 0.6667, 0.1667, 0.1258], ["N", 0.8333, 0.5, 0.1258], ["N", 0.0, 0.8333, 0.1258], ["N", 1.0, 0.3333, 0.1258], ["Ga", 0.1667, 0.6667, 0.168], ["Ga", 0.3333, 1.0, 0.168], ["Ga", 0.1667, 0.1667, 0.168], ["Ga", 0.3333, 0.5, 0.168], ["Ga", 0.5, 0.8333, 0.168], ["Ga", 0.5, 0.3333, 0.168], ["Ga", 0.6667, 0.6667, 0.168], ["Ga", 0.8333, 1.0, 0.168], ["Ga", 0.6667, 0.1667, 0.168], ["Ga", 0.8333, 0.5, 0.168], ["Ga", 0.0, 0.8333, 0.168], ["Ga", 1.0, 0.3333, 0.168], ["N", 0.0, 0.5, 0.1818], ["N", 0.1667, 0.8333, 0.1818], ["N", 0.0, 0.0, 0.1818], ["N", 0.1667, 0.3333, 0.1818], ["N", 0.3333, 0.6667, 0.1818], ["N", 0.3333, 0.1667, 0.1818], ["N", 0.5, 0.5, 0.1818], ["N", 0.6667, 0.8333, 0.1818], ["N", 0.5, 0.0, 0.1818], ["N", 0.6667, 0.3333, 0.1818], ["N", 0.8333, 0.6667, 0.1818], ["N", 0.8333, 0.1667, 0.1818], ["Ga", 0.0, 0.5, 0.224], ["Ga", 0.1667, 0.8333, 0.224], ["Ga", 0.0, 0.0, 0.224], ["Ga", 0.1667, 0.3333, 0.224], ["Ga", 0.3333, 0.6667, 0.224], ["Ga", 0.3333, 0.1667, 0.224], ["Ga", 0.5, 0.5, 0.224], ["Ga", 0.6667, 0.8333, 0.224], ["Ga", 0.5, 0.0, 0.224], ["Ga", 0.6667, 0.3333, 0.224], ["Ga", 0.8333, 0.6667, 0.224], ["Ga", 0.8333, 0.1667, 0.224], ["N", 0.1667, 0.6667, 0.2378], ["N", 0.3333, 1.0, 0.2378], ["N", 0.1667, 0.1667, 0.2378], ["N", 0.3333, 0.5, 0.2378], ["N", 0.5, 0.8333, 0.2378], ["N", 0.5, 0.3333, 0.2378], ["N", 0.6667, 0.6667, 0.2378], ["N", 0.8333, 1.0, 0.2378], ["N", 0.6667, 0.1667, 0.2378], ["N", 0.8333, 0.5, 0.2378], ["N", 0.0, 0.8333, 0.2378], ["N", 1.0, 0.3333, 0.2378], ["H", 0.3333, 1.0, 0.2598], ["H", 0.1667, 0.1667, 0.2598], ["H", 0.3333, 0.5, 0.2598], ["H", 0.5, 0.8333, 0.2598], ["H", 0.6667, 0.6667, 0.2598], ["H", 0.6667, 0.1667, 0.2598], ["H", 0.8333, 0.5, 0.2598], ["H", 0.0, 0.8333, 0.2598], ["H", 1.0, 0.3333, 0.2598], ["N", 0.0025, 0.007, 0.6446], ["O", 0.1319, 0.8323, 0.644], ["O", 0.226, 0.6406, 0.9106], ["N", 0.7616, 0.8688, 0.9063], ["O", 0.6965, 0.8433, 0.9618], ["O", 0.7085, 0.7044, 0.7945], ["Nb", 0.8389, 0.9993, 0.6655], ["N", 0.6261, 0.4615, 0.8425], ["N", 0.4922, 0.1914, 0.9057], ["N", 0.9868, 0.9887, 0.9573], ["Nb", 0.8171, 0.3346, 0.8859], ["N", 0.2219, 0.1129, 0.9197], ["Ti", 0.7864, 0.0387, 0.7285], ["O", 0.3827, 0.4872, 0.8178], ["N", 0.5709, 0.4593, 0.7651], ["Nb", 0.0242, 0.5962, 0.8169], ["Nb", 0.0744, 0.2966, 0.7697], ["O", 0.6892, 0.3625, 0.6439], ["Nb", 0.7734, 0.0017, 0.8762], ["Ti", 0.9717, 0.2896, 0.8292], ["Ti", 0.5225, 0.067, 0.8817], ["O", 0.8393, 0.5004, 0.7446], ["O", 0.888, 0.1105, 0.8464], ["N", 0.8307, 0.6664, 0.6458], ["O", 0.0546, 0.8361, 0.9002], ["N", 0.6688, 0.8422, 0.6442], ["N", 0.8534, 0.3538, 0.6937], ["N", 0.0846, 0.2202, 0.8041], ["O", 0.1345, 0.0173, 0.6939], ["Nb", 0.9971, 0.8126, 0.6703], ["O", 0.0488, 0.4331, 0.7989], ["O", 0.3784, 0.9247, 0.9083], ["O", 0.4926, 0.9587, 0.6451], ["N", 0.1621, 0.6649, 0.8536], ["O", 0.57, 0.2019, 0.797], ["O", 0.5665, 0.8949, 0.8664], ["Ti", 0.1669, 0.5166, 0.8778], ["Nb", 0.7571, 0.6443, 0.8337], ["Nb", 0.551, 0.6969, 0.884], ["O", 0.378, 0.969, 0.8528], ["O", 0.0913, 0.1628, 0.7456], ["O", 0.8276, 0.8284, 0.6861], ["Nb", 0.4744, 0.2618, 0.7665], ["O", 0.4504, 0.948, 0.9593], ["Ti", 0.56, 0.3648, 0.8795], ["N", 0.9134, 0.6607, 0.8552], ["O", 0.1817, 0.4818, 0.6897], ["O", 0.5029, 0.5235, 0.6453], ["Ti", 0.7061, 0.3368, 0.8251], ["Ti", 0.1086, 0.8265, 0.7791], ["O", 0.5002, 0.6949, 0.7649], ["Nb", 0.1793, 0.2135, 0.8941], ["O", 0.7983, 0.2368, 0.8079], ["Ti", 0.7897, 0.6003, 0.7694], ["O", 0.1065, 0.6635, 0.779], ["O", 0.9956, 0.475, 0.9605], ["Nb", 0.6645, 0.6725, 0.9392], ["Nb", 0.2586, 0.2779, 0.8287], ["O", 0.6686, 0.962, 0.6928], ["N", 0.6252, 0.2422, 0.8594], ["Nb", 0.4356, 0.5164, 0.7795], ["Ti", 0.7986, 0.3324, 0.7334], ["O", 0.5347, 0.5368, 0.9625], ["Nb", 0.3652, 0.0705, 0.9327], ["Ti", 0.3783, 0.7806, 0.934], ["Ti", 0.6619, 0.6532, 0.67], ["O", 0.7061, 0.7681, 0.8533], ["Ti", 0.0184, 0.8464, 0.9377], ["N", 0.9039, 0.4082, 0.8477], ["O", 0.822, 0.1392, 0.9609], ["O", 0.9379, 0.7722, 0.7626], ["O", 0.4981, 0.6629, 0.6871], ["N", 0.8274, 0.5345, 0.8035], ["O", 0.3656, 0.2308, 0.731], ["O", 0.6194, 0.2185, 0.7452], ["N", 0.5047, 0.7296, 0.9203], ["O", 0.9753, 0.6667, 0.6918], ["O", 0.864, 0.1684, 0.6442], ["Nb", 0.3714, 0.7982, 0.8446], ["O", 0.3739, 0.6299, 0.8653], ["O", 0.264, 0.4354, 0.7595], ["O", 0.9744, 0.1216, 0.9039], ["O", 0.2222, 0.4012, 0.9069], ["O", 0.6252, 0.9778, 0.7498], ["O", 0.1641, 0.8618, 0.959], ["O", 0.9312, 0.1292, 0.696], ["O", 0.231, 0.9852, 0.7571], ["O", 0.4269, 0.183, 0.9665], ["O", 0.1411, 0.3691, 0.8524], ["O", 0.3486, 0.6701, 0.6448], ["Ti", 0.0878, 0.797, 0.8617], ["O", 0.0029, 0.417, 0.9026], ["Nb", 0.006, 0.3568, 0.67], ["Ti", 0.6782, 0.1205, 0.78], ["N", 0.177, 0.3259, 0.6493], ["O", 0.1571, 0.339, 0.9619], ["O", 0.8131, 0.9167, 0.7482], ["O", 0.6786, 0.9723, 0.8007], ["N", 0.7259, 0.1272, 0.8954], ["Ti", 0.3362, 0.5292, 0.667], ["Nb", 0.8133, 0.4849, 0.6706], ["Nb", 0.8546, 0.0187, 0.9384], ["O", 0.3118, 0.158, 0.6432], ["O", 0.6037, 0.5689, 0.9009], ["O", 0.1554, 0.1259, 0.8555], ["N", 0.0926, 0.8164, 0.8186], ["N", 0.2925, 0.6365, 0.9619], ["N", 0.8392, 0.6935, 0.9541], ["Nb", 0.1469, 0.4788, 0.9409], ["O", 0.3761, 0.3267, 0.8706], ["N", 0.3464, 0.2477, 0.7963], ["Ti", 0.528, 0.8445, 0.6661], ["O", 0.3847, 0.785, 0.8081], ["Ti", 0.6698, 0.8454, 0.7756], ["Ti", 0.1918, 0.0847, 0.7321], ["Ti", 0.1715, 0.1492, 0.6616], ["N", 0.8668, 0.2199, 0.7527], ["N", 0.9852, 0.4777, 0.646], ["O", 0.7385, 0.43, 0.9012], ["O", 0.6808, 0.5244, 0.6905]]}, "definitions": "The barrier for holes is the channel's valence edge less the insulator's, and that for electrons is the insulator's conduction edge less the channel's. By our own rule, the glass's valence edge passes over one filled level for every 20 anions, which in oxides usually puts it 0.2 to 0.7 eV under the highest, and with nitrogen can put it further. Its conduction edge passes over up to as many empty levels that are spread over fewer than ten atoms.", "run_times": ["r²SCAN and HSE06 on the channel's crystal (4 atoms): 11 s on 16 vCPUs (Intel Xeon).", "melt, quench and vibrations of the glass with PET-MAD, 6 runs (106 atoms): 2,206 to 2,935 s each on 4 vCPUs (AMD EPYC).", "r²SCAN relaxation of the glass in the DFT code, with no result: 943 s on 16 vCPUs (Intel Xeon).", "r²SCAN relaxation of the glass in the DFT code, 5 runs (106 atoms): 494 to 1,170 s each on 16 vCPUs (Intel Xeon).", "levels of the glass in the DFT code, once with HSE06 and twice with dielectric-dependent PBE0, 5 runs (106 atoms): 465 to 590 s each on 16 vCPUs (Intel Xeon).", "melt and quench of the insulator on the channel with PET-MAD, 10 runs (288 atoms): 866 to 2,618 s each on 16 vCPUs (AMD EPYC, Intel Xeon).", "r²SCAN relaxation of the stack in the DFT code, 10 runs (378 atoms): 513 to 1,168 s each on 16 vCPUs (Intel Xeon)."]}